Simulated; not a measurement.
{"formula": "ScCo2Sn", "space_group": "Fm-3m", "property": "plasma frequency and Fermi velocity", "method": {"name": "r²SCAN", "program": "The DFT code and BoltzTraP2 26.3.1", "known_error": "In our tests on 28 metals, its plasma frequencies missed the measured ones by 13% in the median and were mostly too high, most of all in the magnets Fe and FeSn, at 1.7 and 2.6 times the measured."}, "notes": ["BoltzTraP2 interpolated the bands from 396 irreducible k-points. The sums over the Fermi surface are at 300 K, without spin–orbit coupling, averaged over magnetic domains. The plasma frequency is Drude's, unscreened. All electrons are taken to have one mean free path λ, which isn't calculated. Correlations that make electrons heavier are left out.", "These are the figures of the magnetic order that is given, and can change much with that order.", "The remaining notes are on the crystal's structure and ground state.", "r²SCAN can give a metal moments that are too large, or that the real one lacks, and can choose the wrong order."], "caution": "The crystal's structure or ground state is in some doubt; see the notes after the results.", "structure": {"cell": {"a": 6.218}, "sites": [["Sc", "4a", 0, 0, 0], ["Co", "8c", 0.25, 0.25, 0.25], ["Sn", "4b", 0.5, 0.5, 0.5]], "relaxed_in": "r²SCAN", "starting_structure": "a measured one from the Crystallography Open Database"}, "values": {"plasma_frequency_eV": 3.78, "rms_fermi_velocity_1e5_m_per_s": 5.66, "resistivity_times_mean_free_path_1e-16_ohm_m2": 20.0}, "ground_state": {"method": "r²SCAN", "program": "dft", "energy_above_hull_meV_per_atom": 0, "magnetic_order": "antiferromagnetic"}, "notes_on_the_results": {"notes": ["The remaining notes are on the crystal's structure and ground state.", "In its magnetic order, a distortion strains the crystal by up to 2.1%, which is averaged out in the structure that is given."]}, "run_times": {"this_property": ["r²SCAN single point with band energies, 5 runs (8 atoms, 720 k-points, spin-polarised): from 25 s (bands at 396 k-points) to 48 s (bands at 320 k-points) on 16 vCPUs, summing to 3.1 min.", "BoltzTraP2, band interpolation and Boltzmann transport, 3 runs (8 atoms, 8 bands): from 3 s (75 irreducible k-points) to 4 s (396 irreducible k-points) on 4 vCPUs (AMD EPYC), summing to 10 s.", "Together these used 51 vCPU-minutes."]}}